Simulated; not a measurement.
{"formula": "SiO2", "space_group": "I-43m", "property": "electronic permittivity and Born charges", "method": {"name": "HSE06 perturbation theory, with the ions held, on the structure from r²SCAN", "program": "dft", "known_error": "In our tests of HSE06 on 19 crystals without moments, the electronic permittivity was typically 2% from the measured one, and at worst 35% too low."}, "notes": ["The indices and the reflectance, at normal incidence, hold well below the gap and above the vibrations, and the polarisability is by Clausius and Mossotti's relation.", "Tensors have x along a and y in the plane of a and b, and a Born tensor is that of the atom at its site's listed position, with a row for each direction of the field.", "The structure's stability wasn't tested in HSE06.", "The remaining notes are on the crystal's structure and ground state.", "The gap in r²SCAN is typically 20 to 30% too narrow, by our tests."], "caution": "The crystal's structure or ground state is in some doubt; see the notes after the results.", "values": {"electronic_permittivity": 1.86, "refractive_index": 1.36, "principal_refractive_indices": [1.365, 1.365, 1.365], "birefringence": 0.0, "reflectance_below_the_gap": 0.024, "electronic_polarisability_Å3_per_formula_unit": 3.0, "electronic_permittivity_tensor": [[1.86, 0, 0], [0, 1.86, 0], [0, 0, 1.86]], "born_charges_e": [{"site": "Si", "mean": 3.29, "tensor": [[3.81, 0, 0], [0, 3.03, 0.25], [0, -0.25, 3.03]]}, {"site": "O", "mean": -1.65, "tensor": [[-2.0, 0.92, 0.06], [0.92, -2.0, 0.06], [0.02, 0.02, -0.94]]}]}, "measured": ["Measured on SiO2 (amorphous): electronic permittivity 2.15 (high-frequency dielectric constant).", "Measured on SiO2 (phase not stated): electronic permittivity 2.3 (from n squared).", "Measured on SiO2 (amorphous): electronic permittivity 2.25.", "Measured on SiO2 (amorphous, fused silica): refractive index 1.484 (at 313.2 nm).", "Measured on SiO2 (quartz, P3121): refractive index 1.553 (at 589.3 nm, 293 K).", "Measured on SiO2 (quartz): refractive index 1.544 (at 589 nm, single tabulated index).", "Measured on SiO2 (phase not stated): size of the birefringence 0.009.", "Measured on SiO2 (quartz, P3121): size of the birefringence 0.009 (amethyst quartz)."], "structure": {"cell": {"a": 8.774}, "sites": [["Si", "12d", 0.25, 0.5, 0], ["O", "24g", 0.1452, 0.1452, 0.4597]], "relaxed_in": "r²SCAN", "starting_structure": "a calculated one from the Materials Project"}, "ground_state": {"method": "r²SCAN", "program": "dft", "energy_above_hull_meV_per_atom": 16, "magnetic_order": "none"}, "notes_on_the_results": {"notes": ["The remaining notes are on the crystal's structure and ground state.", "The crystal lies 16 meV per atom above another structure of this formula, a measured one (COD 9005017) in space group P3_221."]}, "run_times": {"this_property": ["HSE06 single point (18 atoms, 2×2×2 k-mesh): 13 s on 16 vCPUs (Intel Xeon).", "HSE06 DFPT permittivity and Born charges with their ground state (18 atoms, 2×2×2 k-mesh, further k-points of its own for the field's response): 25 s on 16 vCPUs (Intel Xeon).", "Together these used 10 vCPU-minutes."]}}